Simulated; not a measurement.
{"material": "amorphous Sn₅₂Zn₃₅W₁₃ oxide", "nominal_atomic_percent": {"O": 64.03, "Sn": 18.71, "W": 4.68, "Zn": 12.59}, "how_its_cells_were_made": "The learned potential PET-MAD-S 1.6 cooled 6 melts of about 102 atoms (starting temperature 3100 to 3700 K) at 69 to 81 K/ps, with its pressure corrected to DFT's, to 45% of their starting temperature, and then to 300 K in a few ps. VASP, in r²SCAN+rVV10 without spin, then relaxed each glass's atoms and volume at 0 K. Springs kept the hot anions from pairing. So fast a quench leaves more disorder than a real glass has, and the composition may really crystallise or unmix.", "cell": "Number 3 of 6. One cell's values scatter about the glass's.", "atoms_in_the_cell": {"O": 62, "Sn": 19, "W": 4, "Zn": 12}, "structure": {"method": "A learned potential's quench, last relaxed in r²SCAN+rVV10 by our DFT code.", "cubic_cell_side_angstrom": 10.608, "positions_angstrom": {"O": [[2.14, 1.6, 9.58], [4.75, 7.28, 8.47], [5.66, 1.12, 9.95], [10.38, 4.4, 3.24], [7.4, 6.88, 10.11], [2.06, 7.86, 8.02], [3.72, 7.43, 3.08], [0.04, 2.05, 4.91], [6.85, 3.68, 10.59], [2.95, 6.87, 0.09], [3.72, 1.69, 1.3], [9.0, 6.99, 4.06], [1.97, 10.2, 2.48], [0.01, 0.33, 0.2], [6.21, 4.1, 5.9], [3.96, 10.0, 8.17], [8.88, 8.78, 0.87], [5.4, 2.82, 8.13], [6.93, 7.74, 2.18], [7.18, 9.19, 8.9], [0.08, 2.68, 7.42], [7.07, 0.52, 6.88], [8.95, 4.73, 5.57], [8.71, 1.09, 9.19], [5.74, 6.63, 4.71], [3.07, 2.35, 6.99], [9.27, 5.72, 8.6], [8.07, 3.29, 7.72], [0.4, 6.83, 10.32], [5.91, 1.72, 3.02], [9.33, 5.13, 0.81], [7.17, 10.51, 1.24], [1.47, 6.48, 3.72], [3.31, 4.6, 2.39], [5.0, 1.53, 5.59], [9.61, 10.53, 3.08], [3.93, 3.82, 4.68], [7.98, 2.11, 4.68], [1.21, 9.39, 4.98], [4.98, 9.14, 5.52], [10.29, 3.25, 10.17], [1.24, 4.64, 0.82], [8.96, 2.54, 1.74], [0.97, 2.15, 2.13], [7.18, 4.78, 2.74], [2.09, 9.4, 10.49], [5.29, 5.82, 0.93], [9.08, 8.85, 6.69], [10.02, 8.67, 8.94], [3.9, 4.87, 7.16], [7.07, 6.78, 7.05], [7.27, 9.48, 4.12], [0.78, 0.09, 7.65], [4.67, 10.05, 3.09], [3.71, 4.16, 10.05], [0.24, 8.18, 2.16], [3.29, 6.9, 5.76], [0.34, 6.85, 6.44], [4.94, 9.19, 0.31], [2.56, 1.4, 4.39], [1.34, 4.91, 8.65], [1.52, 4.72, 5.58]], "Sn": [[0.5, 8.82, 7.0], [3.51, 8.49, 9.46], [8.86, 8.64, 2.94], [5.55, 8.34, 3.59], [5.29, 0.48, 1.42], [10.49, 5.79, 4.77], [0.78, 0.64, 3.74], [0.2, 8.83, 0.2], [2.12, 5.98, 7.16], [6.91, 8.7, 0.28], [7.12, 2.37, 9.19], [6.65, 0.66, 4.88], [9.19, 2.76, 6.11], [8.39, 7.6, 8.33], [1.9, 8.38, 3.25], [3.27, 5.62, 4.17], [0.14, 1.57, 9.11], [7.32, 5.37, 0.86], [5.14, 7.38, 6.56]], "W": [[4.68, 3.33, 6.51], [10.53, 3.57, 1.68], [10.58, 5.21, 9.81], [3.6, 5.33, 0.71]], "Zn": [[5.76, 10.49, 8.16], [3.84, 2.48, 3.2], [7.51, 4.96, 7.12], [7.42, 2.91, 2.92], [8.56, 10.35, 7.8], [8.97, 0.64, 1.24], [3.99, 2.28, 9.82], [2.06, 0.65, 0.77], [2.65, 0.7, 7.85], [1.59, 2.76, 5.88], [3.78, 0.04, 4.94], [7.43, 5.7, 4.38]]}}, "density": {"method": "The volume that VASP's r²SCAN+rVV10 gave after the learned potential's quench.", "known_error": "It was 4% from the measured density (root mean square) in 45 oxide glasses and dense films.", "g_per_cm3": 6.63}, "thermal_conductivity": {"method": "Calculated by the harmonic theory of Allen and Feldman, in r²SCAN+rVV10 without spin, by our plane-wave PAW DFT code. That relaxed the cell's atoms again at its volume, to 0.003 eV/Å, and found its force constants by perturbation theory, at 500 eV and Γ. They were interpolated to 4×4×4 wavevectors, with the long-ranged forces of the Born charges. A mode's diffusivity sums its couplings to the others by the heat flux, and we gave that sum's delta function a Gaussian's standard deviation of 1.1 meV, which is four spacings of the lower half of the modes. The modes have Bose–Einstein statistics, and the structure is frozen at every temperature. Anharmonicity, the long free paths of sound waves, any electrons' heat and a film's interfaces are left out.", "known_error": "It usually reads low, and it failed its check on films. For about 55 bulk oxide glasses at room temperature, it gave a median 0.8 of the measured value, and 0.65 to 1.1 for eight in ten. About a quarter of those were measured as diffusivities, which we multiplied by our own heat capacities. For 19 oxide and nitride films the median was 0.8 too, but that range was 0.5 to 1.6, and it predicted the changes between one laboratory's films no better than assuming none. In–Zn and In–Ga–Zn oxides read 0.45 to 0.75, and no oxide of Hf or Zr could be checked. Other temperatures are nearly unchecked, and the cold values can be much lower still, as Si₃N₄'s was at 100 K.", "at_300_k_w_per_m_k": 0.811, "along_x_y_and_z_at_300_k_w_per_m_k": [0.844, 0.831, 0.759], "by_temperature_w_per_m_k": {"100 K": 0.447, "150 K": 0.594, "200 K": 0.694, "250 K": 0.763, "300 K": 0.811, "400 K": 0.871, "500 K": 0.904, "600 K": 0.924}}, "dielectric_response": {"method": "Perturbation theory in r²SCAN+rVV10 by our DFT code, on a shifted 2×2×2 mesh, with the ions' part from the harmonic modes at Γ. One soft mode can dominate that part in a cell.", "known_error": "These weren't themselves checked against measurements. In 356 oxide cells both constants were a median 2% above those of a method in VASP, whose static constant erred by about 25% against measured oxides. That one was 1.6 to 1.8 times too high for five of nine films with much La or Zr, and only 0.4 to 0.6 of the four highest measured constants, those of Nb₂O₅, SrTa₂O₆, LaLuO₃ and a bismuth borate.", "electronic_dielectric_constant": 4.41, "static_dielectric_constant": 18.2, "mean_born_charges_e": {"O": -2.13, "Sn": 4.23, "W": 6.13, "Zn": 2.28}}, "run_times": ["r²SCAN+rVV10 relaxation, perturbation theory with a field and Allen–Feldman sums in our DFT code (97 atoms): 634 s on 16 vCPUs (AMD EPYC)."]}